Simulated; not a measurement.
{"formula": "TiAg", "space_group": "P4/nmm", "property": "relaxed structure and ground state", "method": {"name": "PBEsol", "program": "VASP 6.6.1", "in_general": "The crystal is relaxed with density functional theory in VASP, a plane-wave PAW code, using PBEsol, a GGA functional, with spin. DFT starts from a learned potential's guess (PET-MAD or PET-OMat) where that lies near the starting structure, and from the starting structure too where the guess goes far. A few collinear magnetic orders are tried wherever a moment survives, and the relaxation keeps the starting symmetry unless such an order lowers it. All this is at 0 K, for perfectly ordered crystals, without zero-point energy, spin–orbit coupling, a Hubbard U or long-range dispersion forces. VASP gives the energies, forces and stresses, and our own optimiser moves the atoms and the cell, with the stress corrected for the finite cutoff."}, "values": {"volume_Å3_per_atom": 16.6, "density_g_per_cm3": 7.79, "formation_energy_eV_per_atom": -0.081, "band_gap_eV": 0.0, "magnetic_order": "none"}, "structure": {"origin_choice": 2, "cell": {"a": 2.873, "c": 8.043}, "sites": [["Ti", "2c", 0.25, 0.25, 0.1166], ["Ag", "2c", 0.25, 0.25, 0.6272]], "relaxed_in": "PBEsol", "starting_structure": "a calculated one from the Materials Project", "before_relaxation": {"space_group": "P4/nmm", "origin_choice": 2, "cell": {"a": 2.904, "c": 8.133}, "sites": [["Ti", "2c", 0.25, 0.25, 0.1165], ["Ag", "2c", 0.25, 0.25, 0.6267]]}}, "notes_on_the_results": {"notes": ["Relaxed TiAg: space group P4/nmm, 4 atoms in the primitive cell, 16.60 Å³ per atom, 7.79 g/cm³", "Neighbours: Ti has 8 Ti (4 at 2.77 and 4 at 2.87 Å) and 4 Ag at 2.89 Å [cuboctahedron]. Ag has 8 Ag (4 at 2.87 and 4 at 2.88 Å) and 4 Ti at 2.89 Å [cuboctahedron].", "Formation energy: −0.081 eV per atom, from ω-Ti (space group P6/mmm; PBEsol puts this form 14 meV per atom lower than hcp Ti) and fcc Ag (space group Fm-3m).", "Magnetism: no moments. No lower state came from starting with parallel spins.", "Band gap (PBEsol): none, so it is a metal. The density of states at the Fermi level, averaged over about 0.1 eV, is 0.37 per eV per atom."]}, "run_times": {"this_calculation": ["VASP, PBEsol single point, 3 runs (4 atoms, light settings): from 21 s (384 k-points) to 35 s (384 k-points, spin-polarised) on 16 vCPUs (AMD EPYC), summing to 80 s.", "The learned potential PET-OMat, finite-difference Hessian to precondition DFT's relaxation, 2 runs (4 atoms): 7 to 8 s each on 4 vCPUs.", "VASP, PBEsol relaxation, 2 runs (4 atoms): 84 s (294 k-points, 6 steps) and 3.1 min (1,690 k-points, 4 steps) on 16 vCPUs (AMD EPYC).", "VASP, PBEsol single point with band energies (4 atoms, 726 k-points, bands at 164 k-points): 66 s on 16 vCPUs (AMD EPYC).", "Together these used 1.9 vCPU-hours."]}}